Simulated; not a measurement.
{"formula": "Al8SbAs7", "space_group": "F-43m", "property": "point defect", "of": {"defect": "Sb on Al's site", "site": ["Al", "16e", 0.6246, 0.6246, 0.6246]}, "method": {"name": "HSE06 supercell at one k-point, with the atoms relaxed from where r²SCAN left them after a search in PBEsol, and corrected for its size, with r²SCAN's changes of energy in a larger supercell of 128 atoms", "program": "VASP 6.6.1, with our DFT code for the band gap and the permittivities, and pydefect 0.10.1 for the correction", "known_error": "This sort of defect wasn't checked systematically, but donors' levels deeper than 0.1 eV were 0.3 eV from measured ones on average, and anion vacancies' 0.5 eV; those tests had no larger supercell and no relaxation in the hybrid."}, "notes": ["Only the nearest neighbours are listed, so longer bonds may be left out. An element's sites are numbered in the order in which the structure lists them.", "The remaining notes are on the crystal's structure and ground state.", "The gap in r²SCAN is typically 20 to 30% too narrow, by our tests.", "With spin–orbit coupling a gap in r²SCAN is usually too narrow, so it needn't be nearer the real one than the gap without."], "caution": "Some of these results are doubtful; see the notes after them.", "values": {"host_band_gap_eV": 1.69, "stable_charges": [2, 1, 0], "further_charges_may_be_stable": true, "transition_levels": [{"charges": "+2/+1", "above_valence_band_eV": 0.64, "below_conduction_band_eV": 1.06}, {"charges": "+1/0", "above_valence_band_eV": 1.08, "below_conduction_band_eV": 0.61}], "capture_of_a_carrier": {"charge_before": 2, "captures": "electron", "zero_phonon_line_eV": 1.06, "relaxation_energy_eV": 0.23, "mean_phonon_energy_meV": 30, "huang_rhys_factor": 7.7, "classical_barrier_to_nonradiative_capture_eV": 0.73, "emission_peak_if_radiative_eV": 0.82, "emission_width_at_300_K_eV": 0.27}}, "structure": {"cell": {"a": 11.485}, "sites": [["Al", "16e", 0.13, 0.13, 0.13], ["Al", "16e", 0.6246, 0.6246, 0.6246], ["Sb", "4a", 0, 0, 0], ["As", "4b", 0.5, 0.5, 0.5], ["As", "24g", 0.5004, 0.25, 0.25]], "relaxed_in": "r²SCAN", "starting_structure": "an ordered model of a disordered alloy, made by putting other elements into a structure from the Materials Project or the Crystallography Open Database and relaxing it with the learned potential PET-OMat"}, "ground_state": {"method": "r²SCAN", "program": "our DFT code", "energy_above_hull_meV_per_atom": 20, "magnetic_order": "none"}, "notes_on_the_results": {"notes": ["Charges from +2 to 0 were calculated, in a supercell of 64 atoms whose images lie 11.5 Å apart. There, at one mean-value k-point, away from Γ, VASP relaxed 27 defect structures with PBEsol, and then, with r²SCAN, the best at each charge that the defect held. A relaxation stops, often at its first step in the second functional, once it is predicted to gain under 4 meV more in the first or 8 meV in the second, and that gain is counted. One that runs out of steps may have up to 50 meV left. The size correction (after Kumagai and Oba) uses a static permittivity of 10.5. Each of two sites of Al had its own search through the charges. The numbers here are for the site Al2, on which the defect costs least in r²SCAN, to within 0.05 eV, at a charge of 0.", "VASP then relaxed the perfect cell and three of the defect's structures in HSE06, on the same lattice. The perfect cell's atoms moved by up to 0.01 Å, which gained 0.01 eV, and the defect's structures were given the same moves beforehand. The valence-band top is the perfect cell's highest level, moved by r²SCAN's step from its k-point to the true top. The gap of 1.69 eV is HSE06's by our DFT code on r²SCAN's structure, plus the 0.04 eV by which relaxing widened it at the cell's k-point. These values leave out spin–orbit coupling, which narrows the ground state's gap by 0.12 eV.", "With r²SCAN, VASP also relaxed the states that are stable or nearly so in a larger supercell, of 128 atoms whose images lie 16.2 Å apart, and corrected them likewise. That changed their energies by +0.02 eV at +2, 0.00 eV at +1 and +0.05 eV at 0. HSE06 wasn't run in that cell, and its energies at those charges are given the same changes.", "As the Fermi level rises through the gap, the defect's charge seems to go from +2 to +1, then 0. (+2/+1) lies 0.64 eV above the valence-band top and 1.06 eV below the conduction-band bottom. (+1/0) lies 1.08 eV above the valence-band top and 0.61 eV below the conduction-band bottom. No negative state was found to be stable in the gap.", "Counting from the valence-band top, the study from r²SCAN's energies, in HSE06's gap of 1.65 eV on r²SCAN's structure, has (+2/+1) at 0.51 eV; (+1/0) at 1.02 eV.", "At a charge of +2, it has 4 As at 2.62 Å, where Al had 4 As at 2.48 Å. At a charge of +1, with one unpaired electron and 84% of the atoms' spin on four As and one Sb, it has 4 As at 2.67 to 2.70 Å, where Al had 4 As at 2.48 Å. At a charge of 0, it has 4 As at 2.71 to 2.74 Å, where Al had 4 As at 2.48 Å, and lies 0.3 Å off the site.", "The defect's own relaxation in HSE06 gained 0.01 eV at +2, 0.00 eV at +1 and 0.01 eV at 0.", "At a charge of +2 the defect can capture an electron from the conduction-band bottom, which frees 1.06 eV. The atoms then move, by 2.2 amu^½ Å in mass-weighted distance, and give 0.23 eV to phonons, so the emission peaks at 0.82 eV. Of that relaxation, 0.04 eV is the correction for the cell's size, mostly for the ions' polarisation beyond it. The motion and its forces are only those within the cell. By the forces that set off that motion, the phonons' mean energy is 30 meV, and so the Huang–Rhys factor is 7.7. That makes the band 0.20 eV wide at half its height in the cold, and 0.27 eV at 300 K. The two states' parabolas cross 0.73 eV up, which is the classical barrier to capture without light. Any error in HSE06's gap passes into these energies. Stiff modes rule the phonons' mean energy, so the Huang–Rhys factor is a lower bound. In our one test, HSE06 put the emission of C in GaN 0.6 eV too low.", "No run was made at a negative charge, since the search stops where PBEsol shows no level of the defect's own for more electrons, so such a state isn't ruled out.", "The levels on the other site are only for information, and are from r²SCAN's energies in the first supercell, counted from HSE06's valence-band top. On Al1 it costs 0.12 eV less in mid-gap, and has (+2/+1) at 0.78 eV; (+1/0) at 1.14 eV.", "The study in r²SCAN has these doubts, which the hybrid hasn't tested. A separate search, for the crystal's doping limits, found this defect lower in the first supercell, with a formation energy at the valence-band top of 0.30 eV at a charge of +2, though perhaps on another site. So a stable charge or a level may be missing or wrong here."]}, "run_times": {"this_property": ["Our DFT code, r²SCAN single point (16 atoms, 3×3×3 k-mesh): 7 s on 4 vCPUs (AMD EPYC).", "Our DFT code, HSE06 single point (16 atoms, 4×4×4 k-mesh): 30 s on 16 vCPUs (AMD EPYC).", "Our DFT code, r²SCAN single point with band energies (16 atoms, 4×4×4 k-mesh, bands at 4 k-points): 11 s on 4 vCPUs (AMD EPYC).", "Our DFT code, r²SCAN DFPT Γ-point phonons, permittivity and Born charges with their ground state (16 atoms, 4×4×4 k-mesh, 4×4×4 k-mesh for the density and further k-points of its own for the field's response): 36 s on 16 vCPUs (AMD EPYC).", "pydefect, finite-size charge corrections, 29 runs: 2 to 3 s each on 4 vCPUs, summing to 66 s.", "Its runs, timed or not, include those on the perfect crystal, and the semilocal search for the defect's structures."]}}